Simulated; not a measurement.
{"formula": "Mn5Pd6In", "space_group": "P2/m", "property": "magnetic ground state among collinear orders", "method": {"name": "r²SCAN", "program": "dft", "known_error": "On metals of V to Ni other than oxides and halides in our tests, it told rightly whether a magnet has a net moment or is an antiferromagnet in 82 of 96, made strong magnets' net moments 14% too large on average, and gave moments to 13 of 22 that have no magnetic order. Its competing phases and elements may have used any of our builds. Put on one zero, their energies agreed within 0.13 meV per atom in nine of ten, but about one magnetic run in fifty ended in another state."}, "notes": ["The moments are spins alone, and a site's is that within a sphere whose radius is about 0.4 of its atom's shortest bond.", "A label such as Mn1 counts that element's sites, in the structure's order.", "Plain r²SCAN's moments in the antiferromagnetic metals that we tested were about right where the measured ones are large, but 1 to 2 μB too high where those are about 2 μB or less. Plain r²SCAN also gives moments, small or large, to many metals that have no magnetic order.", "r²SCAN's large moments on Mn made several metals' volumes over 5% too large in our tests."], "caution": "Some of these results are doubtful; see the notes after them.", "values": {"magnetic_order": "antiferromagnetic", "kind_of_order_is_decided_in_this_method": true, "net_moment_μB_per_formula_unit": 0.0, "site_moments_μB": {"Mn1": [4.16, -4.16], "Mn2": [4.15, -4.15], "Mn3": [4.18, -4.18], "Pd2": [0.05, -0.05]}, "list_of_orders": [{"order": "the ground state's order (spins opposed in all of the Mn3–Mn3 pairs at 2.80 Å, all of the Mn2–Mn3 pairs at 2.91 Å, all of the Mn1–Mn2 pairs at 2.93 Å and none at 3.59 Å)", "energy_meV_per_magnetic_atom": -97}, {"order": "spins opposed in none of the Mn3–Mn3 pairs at 2.80 Å, all of the Mn2–Mn3 pairs at 2.91 Å, none of the Mn1–Mn2 pairs at 2.93 Å and none at 3.59 Å", "energy_meV_per_magnetic_atom": -54}, {"order": "spins opposed in all of the Mn3–Mn3 pairs at 2.80 Å, all of the Mn2–Mn3 pairs at 2.91 Å, half of the Mn1–Mn2 pairs at 2.93 Å and half at 3.59 Å", "energy_meV_per_magnetic_atom": -54}, {"order": "parallel spins", "energy_meV_per_magnetic_atom": 0}]}, "structure": {"cell": {"a": 4.635, "b": 5.82, "c": 6.843, "beta": 97.2}, "sites": [["Mn", "1a", 0, 0, 0], ["Mn", "2m", 0.3373, 0, 0.6658], ["Mn", "2n", 0.3406, 0.5, 0.661], ["Pd", "2j", 0.5, 0.2435, 0], ["Pd", "4o", 0.1643, 0.2461, 0.3376], ["In", "1b", 0, 0.5, 0]], "relaxed_in": "r²SCAN", "starting_structure": "a calculated one from the Alexandria database"}, "ground_state": {"method": "r²SCAN", "program": "dft", "energy_above_hull_meV_per_atom": 32}, "notes_on_the_results": {"notes": ["By their coarse meshes of k-points, the list's energies can be several meV off.", "Spins are opposed in all of the Mn3–Mn3 pairs at 2.80 Å and in all of the Mn2–Mn2 pairs at 2.88 Å.", "This is the lowest state found from 52 collinear starts. The list's distances and energies, per Mn, are from rougher runs with fewer k-points, on one structure close to the final one. With the two compared states relaxed and with the full k-points, this state lies 75 meV per Mn below parallel spins. The list leaves out further states, from −51 up."]}}